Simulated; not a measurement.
{"formula": "Tl2Ag2US4", "space_group": "C2/m", "property": "lattice thermal conductivity", "of": {"temperature_K": 300}, "method": {"name": "the phonons' Boltzmann equation with three-phonon, four-phonon and isotope scattering but none by spins, and wave-like tunnelling between branches, on forces from r²SCAN", "program": "The DFT code, phono3py 4.13 and FourPhonon 1.3, with our own scripts for the force constants", "known_error": "In our test of r²SCAN near 300 K on 7 crystals with such strongly damped phonons, it was typically a factor of 1.4 from the measured value, and mostly too low. None of those was a metal or a magnet, or held hydrogen."}, "notes": ["The crystal is taken as perfectly ordered, and any mixing of its elements on one kind of site, as in a solid solution, would usually lower the conductivity, and greatly if their masses differ widely.", "The conductivity is a mean over directions, for the perfect lattice as it is at 0 K, whether or not that survives to this temperature.", "The force constants were fitted to the forces in 158 randomly displaced supercells, with Born charges found by perturbation theory with PBEsol+U, on the crystal as relaxed in that, with a U of 4 eV on uranium.", "The forces are those of the ferromagnetic state that was calculated, at 0 K. Heat that the spins carry is left out, and so is their scattering of phonons. That scattering would lower the lattice's part, above all where the spins are disordered. In our test at 300 K, MnF₂, MnO and MnTe, and NiO and Fe₂O₃ with a U, came out at 0.7 to 1.4 times their measured conductivities, but Cr₂O₃ at 3.4 times.", "The strongest bonds set the cubic forces' share, which says little of a loosely held atom.", "The carriers' medians are weighted by the heat that each mode carries, and that of the free path needn't be the product of the other two. These medians follow whichever modes still carry the heat, so more scattering can raise them.", "Branches are counted from the lowest at each wavevector.", "The phonons' mesh has 1,050 wavevectors, and a listed mode's share of the heat is that of all its equivalent wavevectors together. The modes nearest Γ also stand for the longer waves that the mesh misses, so their shares, and those of the lowest frequencies, depend on the mesh. The four-phonon rates are sampled at random, so the lifetime and share of a mode that is scattered mostly that way can be far off.", "Tunnelling between branches is in the conductivity, and is left out of the shares of the heat and of the medians.", "The heat capacity and the diffusivity too are the vibrations' alone.", "Wavevectors q are in the reciprocal axes of the conventional cell.", "The vibrations are calculated without spin–orbit coupling, which can shift them with such heavy atoms.", "The remaining notes are on the crystal's structure and ground state.", "A partly filled 5f shell has several states in r²SCAN, and a calculation can end in one that is up to 0.1 eV per atom above the lowest, with another gap and another ranking of the magnetic orders.", "The ground state's moments on uranium are the spins alone, without the orbital moments that spin–orbit coupling brings. The real moments on uranium, and their order, may be quite different, or they may vanish.", "r²SCAN puts the filled 5f levels of uranium too high and the empty ones too low, so the real gap may be much wider than r²SCAN's.", "With spin–orbit coupling a gap in r²SCAN is usually too narrow, so it needn't be nearer the real one than the gap without.", "r²SCAN can choose the wrong magnetic order, or give one to a crystal that really has none."], "caution": "Some of these results are doubtful; see the notes after them.", "values": {"conductivity_W_per_m_K": 0.49, "conductivity_by_axis_W_per_m_K": {"a": 0.34, "b": 0.58, "c": 0.41}, "principal_conductivities_W_per_m_K": [0.32, 0.57, 0.58], "isotopically_pure_conductivity_W_per_m_K": 0.49, "conductivity_in_100_nm_grains_W_per_m_K": 0.45, "conductivity_by_axis_within_one_100_nm_grain_W_per_m_K": {"a": 0.3, "b": 0.54, "c": 0.38}, "frequency_below_which_heat_is_carried_in_100_nm_grains_cm-1": {"50%": 33, "90%": 188}, "percent_of_heat_by_the_lowest_three_branches_in_100_nm_grains": 48, "lattice_thermal_diffusivity_mm2_per_s": 0.3, "isochoric_heat_capacity_MJ_per_m3_K": 1.61, "heat_carriers": {"median_free_path_nm": 2.6, "median_speed_km_per_s": 1.1, "median_lifetime_ps": 3.3, "percent_of_heat_capacity_that_carries_half_the_heat": 2.5}, "frequency_below_which_heat_is_carried_cm-1": {"50%": 28, "90%": 181}, "percent_of_heat_by_frequency_cm-1": {"0 to 25": 47, "25 to 50": 20, "50 to 75": 10, "75 to 100": 8, "100 to 125": 3, "125 to 150": 0, "150 to 175": 1, "175 to 200": 4, "200 to 225": 4, "over 225": 3}, "percent_of_heat_by_branch": {"1": 20, "2": 20, "3": 14, "4": 5, "5": 2, "6": 3, "7 to 27": 36}, "modes_that_carry_the_most_heat": [{"branch": 3, "at": "q = (1/5, 0, 0)", "equivalent_wavevectors": 2, "frequency_cm-1": 18, "speed_km_per_s": 2.9, "lifetime_ps": 21, "percent_of_heat": 3.6}, {"branch": 2, "at": "q = (1/5, 1/15, 0)", "equivalent_wavevectors": 4, "frequency_cm-1": 12, "speed_km_per_s": 1.5, "lifetime_ps": 38, "percent_of_heat": 2.8}, {"branch": 3, "at": "q = (0, 0, 1/7)", "equivalent_wavevectors": 2, "frequency_cm-1": 18, "speed_km_per_s": 2.6, "lifetime_ps": 17, "percent_of_heat": 2.2}, {"branch": 2, "at": "q = (0, 1/15, 1/7)", "equivalent_wavevectors": 4, "frequency_cm-1": 13, "speed_km_per_s": 1.4, "lifetime_ps": 28, "percent_of_heat": 2.0}, {"branch": 1, "at": "q = (1/5, 0, −1/7)", "equivalent_wavevectors": 2, "frequency_cm-1": 8, "speed_km_per_s": 1.4, "lifetime_ps": 49, "percent_of_heat": 1.8}, {"branch": 3, "at": "q = (1/5, 0, −1/7)", "equivalent_wavevectors": 2, "frequency_cm-1": 11, "speed_km_per_s": 1.9, "lifetime_ps": 22, "percent_of_heat": 1.5}, {"branch": 1, "at": "q = (0, 1/15, 0)", "equivalent_wavevectors": 2, "frequency_cm-1": 7, "speed_km_per_s": 1.3, "lifetime_ps": 42, "percent_of_heat": 1.4}, {"branch": 1, "at": "q = (1/5, 0, 0)", "equivalent_wavevectors": 2, "frequency_cm-1": 9, "speed_km_per_s": 1.4, "lifetime_ps": 36, "percent_of_heat": 1.4}], "heat_capacity_weighted_anharmonic_linewidth_percent_of_frequency": 6.8, "cubic_forces_at_classical_thermal_displacements_percent_of_harmonic": 24, "four_phonon_percent_of_heat_carrying_phonons_scattering": 24, "tunnelling_percent_of_conductivity": 30}, "structure": {"cell": {"a": 14.103, "b": 4.184, "c": 9.482, "beta": 127.77}, "sites": [["Tl", "4i", 0.3795, 0, 0.2767], ["Ag", "4i", 0.3015, 0, 0.6313], ["U", "2a", 0, 0, 0], ["S", "4i", 0.0753, 0, 0.3402], ["S", "4i", 0.349, 0, 0.9366]], "relaxed_in": "r²SCAN", "starting_structure": "a calculated one, made by putting other elements into a structure from the Materials Project or the Crystallography Open Database and relaxing it with the learned potential PET-OMat"}, "ground_state": {"method": "r²SCAN", "program": "dft", "energy_above_hull_meV_per_atom": 0, "magnetic_order": "ferromagnetic", "kind_of_order_is_decided_in_this_method": false}, "notes_on_the_results": {"notes": ["The direction of the lowest principal value lies 15° from a.", "The conductivity would be 28% higher without four-phonon scattering, and unchanged in the relaxation-time approximation.", "Our own correction for the longest sound waves, which phono3py's mesh samples poorly, gives 8% of the conductivity.", "The grains' walls are taken to scatter every phonon. The conductivity in grains includes 0.15 W/(m K) of tunnelling, which was calculated again with the walls' scattering added to the modes' widths. The values by axis within one grain include tunnelling.", "Tunnelling isn't calculated again for the mean values without four-phonon scattering and with one isotope of each element, but is held at 0.15 W/(m K).", "By the fitted force constants, the lowest optical mode at Γ is 24 cm⁻¹, moving the atoms mostly along b, with 99% of its kinetic energy on Tl; and the lowest mode of the waves that double the cell, at q = (0, 0, 1/2), is 14 cm⁻¹, moving the atoms mostly along a, with 55% of its kinetic energy on Tl, 21% on U and 17% on Ag. Under 40 cm⁻¹ the fit can be off by tens of cm⁻¹, and can hide a weak instability. A mode can be low because its atoms are heavy, so these shares needn't show which atom is held most loosely.", "At 300 K its phonons are strongly damped. Heat then also shifts their frequencies, which is left out, and can change the value by a third or more.", "The fitted force constants give no imaginary phonon.", "Its stability wasn't tested further by a spectrum from frozen waves.", "The remaining notes are on the crystal's structure and ground state.", "The magnetic order is undecided, since the lowest states are too close to rank with confidence.", "The magnetic order is in doubt, since the runs that ranked the orders may have filled the orbitals differently."]}, "run_times": {"this_property": ["Drawing of randomly displaced supercells: 2 s on 4 vCPUs (AMD EPYC).", "r²SCAN single point, 162 runs (spin-polarised): from 26 s (27 atoms, 2×2×2 k-mesh) to 6.7 min (45 atoms, 24 k-points) on 16 vCPUs, summing to 7.2 h.", "PBEsol+U single point, 4 runs (9 atoms, spin-polarised): from 4 s (24 k-points, light settings) to 2.8 min (48 k-points) on 4 vCPUs, summing to 3.5 min.", "PBEsol+U single point (9 atoms, 192 k-points, spin-polarised): 80 s on 16 vCPUs (Intel Xeon).", "PBEsol+U search for the lowest filling of the orbitals, 2 runs (9 atoms, spin-polarised, light settings): 14 s (16 k-points) and 4.3 min (24 k-points) on 4 vCPUs (Intel Xeon).", "PBEsol+U relaxation (9 atoms, 48 k-points, spin-polarised, 15 steps): 10 min on 4 vCPUs (Intel Xeon).", "PBEsol+U relaxation, 2 runs (9 atoms, spin-polarised): 64 s (84 k-points, 7 steps) and 3.1 min (192 k-points, 2 steps) on 16 vCPUs.", "PBEsol+U single point with band energies, 2 runs (9 atoms, 192 k-points, spin-polarised): 22 s (bands at 29 k-points) and 78 s (bands at 346 k-points) on 16 vCPUs.", "PBEsol+U DFPT permittivity and Born charges with their ground state (9 atoms, 120 k-points, 144-point k-mesh for the field's response in a reduced basis, 3,072-point k-mesh for the sum of the electric susceptibility, spin-polarised): 7.6 min on 16 vCPUs (AMD EPYC).", "phono3py and FourPhonon, phonon Boltzmann transport with three-phonon scattering and randomly sampled four-phonon processes, after a fit of force constants to given forces (9 atoms, 1,050 three-phonon q-points): 5.0 min on 16 vCPUs (AMD EPYC).", "Together these used 121 vCPU-hours."]}}